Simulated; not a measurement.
{"formula": "Pt5Se4", "space_group": "P2_1/c", "property": "band gap", "method": {"name": "HSE06, without phonons or spin–orbit coupling", "program": "dft", "known_error": "In our tests HSE06 closed several narrow gaps, of up to 0.3 eV, and an optical one of 0.75 eV. A zero can also be false where the real crystal has a lower symmetry."}, "notes": ["The calculation keeps the crystal's symmetry, so it could miss a gap that needs orbitals or charges to order, or atoms to pair."], "structure": {"cell": {"a": 6.622, "b": 4.647, "c": 11.211, "beta": 101.6}, "sites": [["Pt", "2a", 0, 0, 0], ["Pt", "4e", 0.2231, 0.1616, 0.673], ["Pt", "4e", 0.3315, 0.6684, 0.0023], ["Se", "4e", 0.0886, 0.1351, 0.3622], ["Se", "4e", 0.4861, 0.5399, 0.3559]], "relaxed_in": "r²SCAN", "starting_structure": "a measured one from the Crystallography Open Database"}, "values": {"band_gap_eV": 0.0, "band_gap_with_spin_orbit_eV": null}, "ground_state": {"method": "r²SCAN", "program": "dft", "energy_above_hull_meV_per_atom": 0, "band_gap_eV": 0.0, "band_gap_with_spin_orbit_eV": 0.0, "magnetic_order": "none"}, "notes_on_the_results": {"notes": ["HSE06 with spin–orbit coupling gave no result."]}, "run_times": {"this_property": ["HSE06 single point with band energies (18 atoms, 50 k-points, bands at 12 k-points): 9.8 min on 16 vCPUs (Intel Xeon).", "HSE06 single point (18 atoms, 50 k-points): 4.6 min on 16 vCPUs (AMD EPYC).", "r²SCAN+SOC single point with band energies (18 atoms, 80 k-points, with a search for the band edges over many further k-points): 46 min on 16 vCPUs (AMD EPYC).", "HSE06+SOC single point with band energies, unfinished (18 atoms, 50 k-points, bands at 5 k-points): 10 h on 32 vCPUs (AMD EPYC).", "Together these used 336 vCPU-hours."]}}